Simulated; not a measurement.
{"formula": "Nb2Ru3Ge2", "space_group": "R3m", "property": "lattice thermal conductivity", "of": {"temperature_K": 600}, "method": {"name": "the phonons' Boltzmann equation with three-phonon, four-phonon and isotope scattering, and wave-like tunnelling between branches, on forces from r²SCAN", "program": "The DFT code, phono3py 4.13 and FourPhonon 1.3, with our own scripts for the force constants", "known_error": "In our test of r²SCAN near 300 K on 44 crystals that are bonded in three dimensions, it lay typically 13% above single crystals' measured values and 50% above polycrystals', and one in ten was off by a factor of 2."}, "notes": ["The crystal is taken as perfectly ordered, and any mixing of its elements on one kind of site, as in a solid solution, would usually lower the conductivity, and greatly if their masses differ widely.", "The conductivity is a mean over directions, for the perfect lattice as it is at 0 K, whether or not that survives to this temperature.", "The force constants were fitted to the forces in 178 randomly displaced supercells, without the long-range forces of Born charges, for which the crystal's gap in r²SCAN is too narrow.", "The strongest bonds set the cubic forces' share, which says little of a loosely held atom.", "The carriers' medians are weighted by the heat that each mode carries, and that of the free path needn't be the product of the other two. These medians follow whichever modes still carry the heat, so more scattering can raise them.", "Branches are counted from the lowest at each wavevector.", "The phonons' mesh has 1,521 wavevectors, and a listed mode's share of the heat is that of all its equivalent wavevectors together. The modes nearest Γ also stand for the longer waves that the mesh misses, so their shares, and those of the lowest frequencies, depend on the mesh.", "Tunnelling between branches is in the conductivity, and is left out of the shares of the heat and of the medians.", "An element's sites are numbered in the order in which the structure lists them.", "Wavevectors q are in the reciprocal axes of the conventional cell.", "The remaining notes are on the crystal's structure and ground state.", "In an intermetallic compound, boride, carbide or silicide of a transition metal, the gap in r²SCAN can be too wide as well as too narrow."], "structure": {"cell": {"a": 4.29, "c": 20.887}, "sites": [["Nb", "3a", 0, 0, 0], ["Nb", "3a", 0, 0, 0.4899], ["Ru", "3a", 0, 0, 0.1223], ["Ru", "3a", 0, 0, 0.6185], ["Ru", "3a", 0, 0, 0.8713], ["Ge", "3a", 0, 0, 0.2527], ["Ge", "3a", 0, 0, 0.7411]], "relaxed_in": "r²SCAN", "starting_structure": "a calculated one from the Open Quantum Materials Database"}, "values": {"conductivity_W_per_m_K": 6.6, "conductivity_by_axis_W_per_m_K": {"a": 7.0, "b": 7.0, "c": 5.8}, "isotopically_pure_conductivity_W_per_m_K": 6.8, "conductivity_in_100_nm_grains_W_per_m_K": 5.2, "conductivity_by_axis_within_one_100_nm_grain_W_per_m_K": {"a": 5.5, "b": 5.5, "c": 4.5}, "frequency_below_which_heat_is_carried_in_100_nm_grains_cm-1": {"50%": 111, "90%": 207}, "percent_of_heat_by_the_lowest_three_branches_in_100_nm_grains": 55, "lattice_thermal_diffusivity_mm2_per_s": 2.6, "isochoric_heat_capacity_MJ_per_m3_K": 2.57, "heat_carriers": {"median_free_path_nm": 13, "median_speed_km_per_s": 2.8, "median_lifetime_ps": 5.0, "percent_of_heat_capacity_that_carries_half_the_heat": 2.8}, "frequency_below_which_heat_is_carried_cm-1": {"50%": 99, "90%": 202}, "percent_of_heat_by_frequency_cm-1": {"0 to 25": 5, "25 to 50": 15, "50 to 75": 16, "75 to 100": 15, "100 to 125": 15, "125 to 150": 8, "150 to 175": 7, "175 to 200": 8, "200 to 225": 6, "over 225": 4}, "percent_of_heat_by_branch": {"1": 18, "2": 19, "3": 25, "4": 4, "5": 7, "6": 2, "7 to 21": 24}, "modes_that_carry_the_most_heat": [{"branch": 3, "at": "q = (1/13, 0, 0)", "equivalent_wavevectors": 6, "frequency_cm-1": 42, "speed_km_per_s": 6.0, "lifetime_ps": 22, "percent_of_heat": 3.7}, {"branch": 3, "at": "q = (1/13, 0, 1/3)", "equivalent_wavevectors": 6, "frequency_cm-1": 51, "speed_km_per_s": 5.7, "lifetime_ps": 18, "percent_of_heat": 2.1}, {"branch": 3, "at": "q = (0, 1/13, 1/3)", "equivalent_wavevectors": 6, "frequency_cm-1": 52, "speed_km_per_s": 5.8, "lifetime_ps": 16, "percent_of_heat": 1.9}, {"branch": 2, "at": "q = (1/13, 0, 0)", "equivalent_wavevectors": 6, "frequency_cm-1": 22, "speed_km_per_s": 3.2, "lifetime_ps": 39, "percent_of_heat": 1.9}, {"branch": 1, "at": "q = (1/13, 0, 0)", "equivalent_wavevectors": 6, "frequency_cm-1": 21, "speed_km_per_s": 3.0, "lifetime_ps": 42, "percent_of_heat": 1.7}, {"branch": 3, "at": "q = (1/13, 1/13, 1/3)", "equivalent_wavevectors": 12, "frequency_cm-1": 77, "speed_km_per_s": 5.7, "lifetime_ps": 7.7, "percent_of_heat": 1.5}, {"branch": 3, "at": "q = (0, 0, 1/3)", "equivalent_wavevectors": 2, "frequency_cm-1": 31, "speed_km_per_s": 5.8, "lifetime_ps": 37, "percent_of_heat": 1.5}, {"branch": 1, "at": "q = (0, 1/13, 1/3)", "equivalent_wavevectors": 6, "frequency_cm-1": 27, "speed_km_per_s": 3.0, "lifetime_ps": 32, "percent_of_heat": 1.1}], "heat_capacity_weighted_anharmonic_linewidth_percent_of_frequency": 1.0, "cubic_forces_at_classical_thermal_displacements_percent_of_harmonic": 17, "four_phonon_percent_of_heat_carrying_phonons_scattering": 10, "tunnelling_percent_of_conductivity": 4}, "ground_state": {"method": "r²SCAN", "program": "dft", "energy_above_hull_meV_per_atom": 0, "magnetic_order": "none"}, "notes_on_the_results": {"notes": ["The conductivity would be 12% higher without four-phonon scattering, and 1% lower in the relaxation-time approximation.", "Our own correction for the longest sound waves, which phono3py's mesh samples poorly, gives 8% of the conductivity.", "The grains' walls are taken to scatter every phonon. The conductivity in grains includes 0.26 W/(m K) of tunnelling, which was calculated again with the walls' scattering added to the modes' widths. The values by axis within one grain include tunnelling.", "Tunnelling isn't calculated again for the mean values without four-phonon scattering and with one isotope of each element, but is held at 0.26 W/(m K).", "By the fitted force constants, the lowest optical mode at Γ is 128 cm⁻¹, moving the atoms mostly perpendicular to c, with 48% of its kinetic energy on Ru (24% on Ru2 and 21% on Ru1), 36% on Nb (18% on Nb2 and 17% on Nb1) and 16% on Ge (13% on Ge1); and the lowest mode of the waves that double the cell, at q = (0, 0, 3/2), is 62 cm⁻¹, moving the atoms mostly perpendicular to c, with 61% of its kinetic energy on Ru (26% on Ru3 and 17% on Ru2), 23% on Nb (18% on Nb2) and 17% on Ge (15% on Ge1). A mode can be low because its atoms are heavy, so these shares needn't show which atom is held most loosely.", "A separate calculation of its harmonic spectrum, by frozen waves, found no imaginary mode at its own wavevectors."]}, "run_times": {"this_property": ["Drawing of randomly displaced supercells: 2 s on 4 vCPUs (AMD EPYC).", "r²SCAN single point, 182 runs: from 12 s (21 atoms, 54 k-points) to 47 s (21 atoms, 72 k-points) on 16 vCPUs, summing to 67 min.", "phono3py and FourPhonon, phonon Boltzmann transport with three-phonon scattering and randomly sampled four-phonon processes, after a fit of force constants to given forces (7 atoms, 1,521 three-phonon q-points): 4.0 min on 16 vCPUs (AMD EPYC).", "Together these used 19 vCPU-hours."]}}